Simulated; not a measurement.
{"formula": "Cr4OF11", "space_group": "P2", "property": "magnetic ground state among collinear orders", "method": {"name": "r²SCAN+U (U = 1 eV on Cr)", "program": "dft", "known_error": "On oxides and halides with a U in our tests, it told rightly whether a magnet has a net moment or is an antiferromagnet in 158 of 184, missed measured ordered moments by 0.3 μB on average, and gave an order to 10 of 11 that really have none. Its competing phases and elements may have used any of our builds. Put on one zero, their energies agreed within 0.13 meV per atom in nine of ten, but about one magnetic run in fifty ended in another state."}, "notes": ["The moments are spins alone, and a site's is that within a sphere whose radius is about 0.4 of its atom's shortest bond.", "A label such as Cr1 counts that element's sites, in the structure's order.", "In our tests on five chlorides and bromides, the gap in r²SCAN with a U was up to 1.5 eV too narrow. We have tested no fluoride, whose gap may be several eV too narrow."], "caution": "Some of these results are doubtful; see the notes after them.", "values": {"magnetic_order": "ferromagnetic", "kind_of_order_is_decided_in_this_method": false, "net_moment_μB_per_formula_unit": 11.0, "magnetisation_T": 0.7, "site_moments_μB": {"Cr1": 2.14, "Cr2": 2.41, "O": -0.4}, "list_of_orders": [{"order": "spins opposed in none of the Cr2–Cr2 pairs at 3.55 Å, all of the Cr1–Cr2 pairs at 3.59 Å, all at 3.62 Å and all at 4.84 Å", "energy_meV_per_magnetic_atom": -3.5}, {"order": "spins opposed in none of the Cr2–Cr2 pairs at 3.55 Å, none of the Cr1–Cr2 pairs at 3.59 Å, all at 3.62 Å and all at 4.84 Å", "energy_meV_per_magnetic_atom": -3.5}, {"order": "spins opposed in half of the Cr2–Cr2 pairs at 3.55 Å, all of the Cr1–Cr2 pairs at 3.59 Å, all at 3.62 Å and all at 4.84 Å", "energy_meV_per_magnetic_atom": -3.1}, {"order": "parallel spins", "energy_meV_per_magnetic_atom": 0}]}, "structure": {"cell": {"a": 5.251, "b": 4.929, "c": 7.094, "beta": 95.22}, "sites": [["Cr", "2e", 0.0004, 0, 0.2375], ["Cr", "2e", 0.4992, 0.4951, 0.7498], ["O", "1a", 0, 0.126, 0], ["F", "1b", 0, 0.8792, 0.5], ["F", "1c", 0.5, 0.3557, 0], ["F", "1d", 0.5, 0.6328, 0.5], ["F", "2e", 0.1838, 0.6791, 0.1838], ["F", "2e", 0.1845, 0.3106, 0.6853], ["F", "2e", 0.315, 0.1803, 0.3164], ["F", "2e", 0.3152, 0.8107, 0.8175]], "relaxed_in": "r²SCAN+U (U = 1 eV on Cr)", "starting_structure": "a calculated one from the Alexandria database"}, "ground_state": {"method": "r²SCAN+U", "program": "dft", "energy_above_hull_meV_per_atom": 30}, "notes_on_the_results": {"notes": ["By their coarse meshes of k-points, the list's energies can be several meV off.", "The magnetic order is undecided, since the lowest states are too close to rank with confidence. One of them has opposed spins and no net moment, and the values are for another. The pairs that F bridges at over 140° are Cr–F–Cr at 3.62 Å (142°) and 3.72 Å (145°).", "This is the lowest state found from 35 collinear starts. The list's distances and energies, per Cr, are from rougher runs with fewer k-points, on the structure relaxed from parallel spins. The differences below zero are too small for those runs to tell, and the lowest had no final run. The list leaves out further states, from −2.9 up.", "The electrons with a U may settle in several states, and this is the lowest that a search found in this cell."]}}